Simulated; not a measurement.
{"formula": "C15H10ClN3O5", "space_group": "P-1", "property": "band gap", "method": {"name": "HSE06, without phonons or spin–orbit coupling, but for the values that name the coupling", "program": "dft", "known_error": ""}, "notes": ["Coordinates of k are in the reciprocal axes of the conventional cell."], "structure": {"cell": {"a": 4.885, "b": 9.853, "c": 14.453, "alpha": 99.6, "beta": 89.46, "gamma": 87.29}, "sites": [["C", "2i", 0.0407, 0.1867, 0.2031], ["C", "2i", 0.0852, 0.4639, 0.6353], ["C", "2i", 0.0606, 0.1523, 0.291], ["C", "2i", 0.0501, 0.6941, 0.2618], ["C", "2i", 0.1063, 0.9427, 0.679], ["C", "2i", 0.0743, 0.6413, 0.3445], ["C", "2i", 0.1379, 0.3594, 0.805], ["C", "2i", 0.1656, 0.3068, 0.8929], ["C", "2i", 0.1636, 0.8767, 0.8552], ["C", "2i", 0.1943, 0.1213, 0.4331], ["C", "2i", 0.2188, 0.8402, 0.9484], ["C", "2i", 0.2732, 0.5178, 0.7008], ["C", "2i", 0.2973, 0.4658, 0.7844], ["C", "2i", 0.3041, 0.0071, 0.7354], ["C", "2i", 0.3324, 0.9711, 0.8242], ["H", "2i", 0.0634, 0.5036, 0.5704], ["H", "2i", 0.1703, 0.2623, 0.1816], ["H", "2i", 0.1954, 0.1918, 0.0294], ["H", "2i", 0.1701, 0.1861, 0.5015], ["H", "2i", 0.1748, 0.7764, 0.2479], ["H", "2i", 0.3648, 0.31, 0.9266], ["H", "2i", 0.3979, 0.601, 0.6876], ["H", "2i", 0.371, 0.0484, 0.4314], ["H", "2i", 0.4317, 0.0814, 0.7114], ["H", "2i", 0.4842, 0.0185, 0.8717], ["O", "2i", 0.0484, 0.9547, 0.5889], ["O", "2i", 0.2258, 0.2054, 0.3623], ["O", "2i", 0.2923, 0.6532, 0.4867], ["O", "2i", 0.4167, 0.7893, 0.3928], ["O", "2i", 0.4465, 0.8483, 0.984], ["N", "2i", 0.0022, 0.7928, 0.9921], ["N", "2i", 0.0438, 0.7429, 0.0727], ["N", "2i", 0.2741, 0.6985, 0.4128], ["Cl", "2i", 0.5198, 0.5405, 0.8678]], "relaxed_in": "r²SCAN+rVV10", "starting_structure": "a measured one from the Crystallography Open Database"}, "values": {"band_gap_eV": 2.09, "gap_type": "indirect, but nearly direct", "valence_top_at": "zone-boundary point k = (0.5, 0, 0.5)", "conduction_bottom_at": "zone-boundary point k = (0.5, 0.5, 0)", "least_direct_gap_eV": 2.1, "least_direct_gap_at": "zone-boundary point k = (0.5, 0, 0.5)", "band_gap_with_spin_orbit_eV": 2.09}, "ground_state": {"method": "r²SCAN+rVV10", "program": "dft", "energy_above_hull_meV_per_atom": 408, "band_gap_eV": 1.24, "magnetic_order": "none"}, "notes_on_the_results": {"notes": ["Spin–orbit coupling doesn't change the gap in r²SCAN on this structure, and so is taken not to change HSE06's.", "The remaining notes are on the crystal's structure and ground state.", "Its volume ends 7% smaller than in the measured structure from which it began. The calculation leaves out thermal and zero-point expansion."]}, "run_times": {"this_property": ["HSE06 single point with band energies (68 atoms, 18 k-points, bands at 6 k-points): 45 s on 32 vCPUs (AMD EPYC).", "r²SCAN single point, 2 runs (68 atoms): 9 s (16 k-points) and 24 s (60 k-points) on 16 vCPUs (AMD EPYC).", "r²SCAN single point with band energies, 2 runs (68 atoms, 16 k-points): 14 s (bands at 14 k-points) and 30 s (bands at 54 k-points) on 16 vCPUs (AMD EPYC).", "r²SCAN+SOC single point with band energies (68 atoms, 16 k-points, with a search for the band edges over many further k-points): 30 s on 16 vCPUs (AMD EPYC).", "Together these used 53 vCPU-minutes.", "Of these, the runs added for a study of the band edges with spin–orbit coupling (methods run: r²SCAN, r²SCAN+SOC) used 29 vCPU-minutes.", "A calculation may also rest on runs that weren't added for it."]}}